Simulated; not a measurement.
{"formula": "TiNb2Rh9", "space_group": "P4/mmm", "property": "Bader charges", "method": {"name": "r²SCAN, with Bader's analysis of the density", "program": "our DFT code", "known_error": "In our tests on over 100 crystals, our DFT code's and VASP's mean charges of an element differed by 0.01 e in the median, and by about 0.3 e at most, in perchlorates, where our DFT code's match a calculation with all the electrons."}, "notes": ["A Bader charge is not an oxidation state: in a salt it's usually smaller, and in an alloy it also counts how the atoms share the space.", "Our own script averages the atoms' charges, and gives any maximum of the density on a bond between two like atoms of a non-metal or metalloid to those atoms.", "Electrons between the atoms, as in an electride, count as an atom's unless the density has a maximum there."], "values": {"mean_charges_e": {"Ti": 1.56, "Nb": 1.5, "Rh": -0.51}, "mean_basin_volumes_Å3": {"Ti": 9.0, "Nb": 11.8, "Rh": 15.4}}, "structure": {"cell": {"a": 3.852, "c": 11.549}, "sites": [["Ti", "1a", 0, 0, 0], ["Nb", "2g", 0, 0, 0.3305], ["Rh", "1c", 0.5, 0.5, 0], ["Rh", "2e", 0, 0.5, 0.5], ["Rh", "2h", 0.5, 0.5, 0.3329], ["Rh", "4i", 0, 0.5, 0.1651]], "relaxed_in": "r²SCAN", "starting_structure": "a calculated one from the Alexandria database"}, "ground_state": {"method": "r²SCAN", "program": "our DFT code", "energy_above_hull_meV_per_atom": 0, "magnetic_order": "none"}, "run_times": {"this_property": ["Our DFT code, r²SCAN single point with Bader charges (12 atoms, 486 k-points): 44 s on 4 vCPUs (AMD EPYC)."]}}